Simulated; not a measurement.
{"formula": "C6H13O3PSe", "space_group": "Cc", "property": "Bader charges", "method": {"name": "r²SCAN+rVV10, with Bader's analysis of the density", "program": "our DFT code", "known_error": "In our tests on over 100 crystals, our DFT code's and VASP's mean charges of an element differed by 0.01 e in the median, and by about 0.3 e at most, in perchlorates, where our DFT code's match a calculation with all the electrons."}, "notes": ["Sites are numbered by element in the order of the structure's list, and are given only where an element's atoms differ by 0.05 e or more.", "A Bader charge is not an oxidation state: in a salt it's usually smaller, and in an alloy it also counts how the atoms share the space.", "Our own script averages the atoms' charges, and gives any maximum of the density on a bond between two like atoms of a non-metal or metalloid to those atoms.", "The remaining notes are on the crystal's structure and ground state.", "In a crystal of molecules, the gap in r²SCAN+rVV10 was typically 35 to 45% narrower than by G₀W₀ in our tests."], "structure": {"cell": {"a": 9.184, "b": 9.3, "c": 11.185, "beta": 100.69}, "sites": [["C", "4a", 0, 0.0193, 0], ["C", "4a", 0.0265, 0.4646, 0.275], ["C", "4a", 0.0897, 0.0627, 0.607], ["C", "4a", 0.1027, 0.1189, 0.9459], ["C", "4a", 0.3751, 0.3963, 0.5413], ["C", "4a", 0.437, 0.4111, 0.9007], ["H", "4a", 0.0252, 0.1522, 0.3729], ["H", "4a", 0.0183, 0.127, 0.6536], ["H", "4a", 0.0528, 0.4449, 0.8367], ["H", "4a", 0.039, 0.1865, 0.8755], ["H", "4a", 0.1245, 0.3994, 0.2729], ["H", "4a", 0.1728, 0.1322, 0.5777], ["H", "4a", 0.1845, 0.0571, 0.9078], ["H", "4a", 0.3009, 0.4704, 0.5765], ["H", "4a", 0.3119, 0.3368, 0.4648], ["H", "4a", 0.3594, 0.3387, 0.9334], ["H", "4a", 0.3777, 0.468, 0.821], ["H", "4a", 0.4182, 0.3195, 0.613], ["H", "4a", 0.4382, 0.1005, 0.7996], ["P", "4a", 0.2716, 0.1537, 0.1587], ["O", "4a", 0.1662, 0.0358, 0.1995], ["O", "4a", 0.1822, 0.2189, 0.0364], ["O", "4a", 0.3138, 0.2632, 0.2536], ["Se", "4a", 0.4627, 0.0364, 0.1079]], "relaxed_in": "r²SCAN+rVV10", "starting_structure": "a measured one from the Crystallography Open Database"}, "values": {"mean_charges_e": {"C": 0.09, "H": 0.05, "P": 3.11, "O": -1.41, "Se": -0.08}, "charges_of_unlike_sites_e": {"C1": 0.09, "C2": -0.23, "C3": 0.39, "C4": 0.38, "C5": -0.04, "C6": -0.04, "H1": 0.02, "H2": 0.08, "H3": 0.07, "H4": 0.1, "H5": 0.12, "H6": 0.05, "H7": 0.05, "H8": 0.01, "H9": 0.04, "H10": 0.03, "H11": 0.04, "H12": 0.01, "H13": 0.05, "O1": -1.37, "O2": -1.37, "O3": -1.5}, "mean_basin_volumes_Å3": {"C": 8.8, "H": 6.7, "P": 5.3, "O": 16.2, "Se": 33.8}}, "ground_state": {"method": "r²SCAN+rVV10", "program": "our DFT code", "energy_above_hull_meV_per_atom": 116, "magnetic_order": "none"}, "notes_on_the_results": {"notes": ["The basins leave out 3% of the cell, where the density is under 0.001 electrons per bohr³."]}, "run_times": {"this_property": ["Our DFT code, r²SCAN+rVV10 single point with Bader charges (48 atoms, 96 k-points): 31 s on 16 vCPUs (AMD EPYC)."]}}